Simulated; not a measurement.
{"formula": "MnFeGa", "space_group": "I4mm", "property": "surface energy and work function", "of": {"face": "(1 0 1)", "terminations": ["Fe, with Ga at 0.99 Å beneath it as cut", "Mn, with Ga at 0.93 Å beneath it as cut"]}, "method": {"name": "r²SCAN on a slab", "program": "dft", "known_error": "In our r²SCAN tests on four faces of Fe and Ni, work functions were 0.25 to 1.0 eV too low, and Fe's mean surface energy matched measurement; other magnets' are untested."}, "notes": ["The slab was started in the crystal's magnetic order, and no other was tried at the face.", "The surface stress is rough: in our test on one face of a metal, it went from 0.8 to 1.9 N/m with the mesh and the thickness.", "The moments are sizes, for each element's outermost atoms, however deep those lie. Each is within a sphere whose radius is about 0.4 of its atom's shortest bond, so a change in that bond at the face changes the value by that alone.", "The cut breaks 21.7 Mn–Fe (2.58 to 2.84 Å), 14.4 Fe–Ga (2.55 Å), 14.4 Mn–Ga (2.64 Å) and 7.2 Mn–Mn (3.07 Å) bonds per nm², for the two new faces together.", "The slab's two sides differ, so its energy and stress are their means, and any pair of numbers is in the order of the terminations.", "The slab is bare and stoichiometric. A learned potential (PET-OMat) chose its cut and starting positions, from which r²SCAN relaxed it, with its middle held. A reconstruction may have been missed, and no other thickness was tried.", "The remaining notes are on the crystal's structure and ground state.", "r²SCAN puts the magnetic metals Cr, Fe and Co too low in energy beside many of their compounds, so one that has been made can seem unstable, most of all where that element is among its competing phases.", "r²SCAN can give a metal moments that are too large, or that the real one lacks, and can choose the wrong order.", "r²SCAN's large moments on Mn made several metals' volumes over 5% too large in our tests."], "caution": "The crystal's structure or ground state is in some doubt; see the notes after the results.", "structure": {"cell": {"a": 3.067, "c": 8.495}, "sites": [["Mn", "2a", 0, 0, 0], ["Fe", "2a", 0, 0, 0.3345], ["Ga", "2a", 0, 0, 0.6767]], "relaxed_in": "r²SCAN", "starting_structure": "a calculated one from the Alexandria database", "slab": {"atoms": 12, "thickness_A": 11.5, "surface_cell": {"a": 3.07, "b": 4.77, "gamma": 108.8}}}, "values": {"mean_surface_energy_J_per_m2": 1.64, "work_function_eV": [4.1, 3.68], "mean_tensile_surface_stress_averaged_over_directions_N_per_m": 0.6, "outer_atoms_move_out_from_slab_middle_A": [{"Fe": -0.42}, {"Mn": -0.05}], "moment_within_spheres_of_topmost_atoms_μB": [{"Fe": 2.85, "Mn": 3.18}, {"Fe": 2.59, "Mn": 3.95}], "their_moment_within_spheres_in_the_crystal_μB": [{"Fe": 2.72, "Mn": 3.48}, {"Fe": 2.72, "Mn": 3.48}]}, "ground_state": {"method": "r²SCAN", "program": "dft", "energy_above_hull_meV_per_atom": 98, "magnetic_order": "ferromagnetic"}, "notes_on_the_results": {"notes": ["The remaining notes are on the crystal's structure and ground state.", "The crystal's relaxation moved far from the starting structure.", "Another structure of this formula, one from OQMD in space group Pnma, lies 86 meV per atom below the crystal."]}, "run_times": {"this_property": ["The learned potential PET-OMat, first guess at the structure, which DFT may not use (3 atoms): 10 s on 4 vCPUs (AMD EPYC).", "The learned potential PET-OMat, screening and relaxations of candidate slabs, 3 runs (at most 96 atoms): from 22 s (1 face) to 96 s (12 faces) on 16 vCPUs, summing to 2.5 min.", "r²SCAN relaxation in a fixed cell, 3 runs (spin-polarised, cell with vacuum): from 34 s (12 atoms, 144 k-points, 4 steps) to 56 s (12 atoms, 144 k-points, 7 steps) on 16 vCPUs, summing to 2.1 min.", "r²SCAN single point, 3 runs (spin-polarised, cell with vacuum): from 25 s to 41 s (both of those: 12 atoms, 324 k-points) on 16 vCPUs (AMD EPYC), summing to 98 s.", "r²SCAN single point, 3 runs (3 atoms, spin-polarised): from 74 s (5,184 k-points) to 3.5 min (7,452 k-points) on 4 vCPUs, summing to 7.2 min.", "Together these used 2.2 vCPU-hours.", "These runs were for 3 cuts of its faces together."]}}